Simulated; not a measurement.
{"formula": "C2H6Br2S", "space_group": "P2_1/c", "property": "effective masses", "method": {"name": "r²SCAN+rVV10 without spin–orbit coupling or phonons, as the bare bands' conductivity masses, averaged over each edge's carriers at 300 K", "program": "The DFT code and BoltzTraP2 26.3.1"}, "notes": ["A carrier's mass is the harmonic mean over directions.", "The distance to the next band is the least at one k-point, among the states within 0.1 eV of the edge.", "Values are capped at 50 mₑ. A heavier mass is only rough, and the interpolation's noise can make it far too light.", "Coordinates of k are in the reciprocal axes of the conventional cell.", "The remaining notes are on the crystal's structure and ground state.", "In a crystal of molecules, the gap in r²SCAN+rVV10 was typically 35 to 45% narrower than by G₀W₀ in our tests."], "caution": "Some of these results are doubtful; see the notes after them.", "values": {"electron_mass_mₑ": 5.1, "electron_masses_by_direction_mₑ": {"along c": 3.3, "along b": 3.7, "normal to the bc plane": "over 50"}, "electron_density_of_states_mass_mₑ": 10, "effective_density_of_conduction_states_at_300_K_per_cm3": 8.3e+20, "conduction_bottom_at": "near k = (0.33, 0.33, 0)", "distance_to_the_next_conduction_band_eV": 0.0, "hole_mass_mₑ": 4.7, "hole_masses_by_direction_mₑ": {"at 12° from a": 3.5, "along b": 3.8, "at 12° from the normal to the ab plane": 12}, "hole_density_of_states_mass_mₑ": 8.0, "effective_density_of_valence_states_at_300_K_per_cm3": 5.7e+20, "valence_top_at": "Γ", "distance_to_the_next_valence_band_eV": 0.0}, "structure": {"cell": {"a": 7.272, "b": 7.333, "c": 11.226, "beta": 92.96}, "sites": [["C", "4e", 0.1308, 0.2266, 0.4241], ["C", "4e", 0.2861, 0.06, 0.1046], ["H", "4e", 0.0149, 0.2214, 0.4818], ["H", "4e", 0.1207, 0.1556, 0.8647], ["H", "4e", 0.1402, 0.1012, 0.3727], ["H", "4e", 0.1546, 0.085, 0.1441], ["H", "4e", 0.279, 0.5601, 0.547], ["H", "4e", 0.3971, 0.0457, 0.1727], ["S", "4e", 0.3411, 0.2489, 0.5133], ["Br", "4e", 0.2214, 0.7287, 0.3232], ["Br", "4e", 0.2964, 0.0163, 0.6534]], "relaxed_in": "r²SCAN+rVV10", "starting_structure": "a calculated one from the Materials Project"}, "ground_state": {"method": "r²SCAN+rVV10", "program": "dft", "energy_above_hull_meV_per_atom": 17, "magnetic_order": "none"}, "notes_on_the_results": {"notes": ["Electrons, whose edge lies at a point near k = (0.33, 0.33, 0): 3.27 mₑ along c, 3.74 along b and 99 normal to the bc plane, with a harmonic mean of 5.14. Their density-of-states mass, with all bands and valleys, is 10.3 mₑ. At the edge's own wavevector, the next band lies 0.11 eV higher. Among the states within 0.1 eV of the edge, that vertical distance falls to zero.", "HSE06 puts the valence top at zone-boundary point k = (0.5, 0.5, 0), so the holes' masses may differ from these."], "on_the_method": {"known_error": "We have no test on crystals of molecules or on bands as narrow as its electrons' and holes', whose masses depend strongly on the functional, and whose real carriers often hop as small polarons."}}, "run_times": {"this_property": ["r²SCAN+rVV10 single point with band energies, 6 runs (44 atoms, 18 k-points): from 7 s (bands at 1 k-point) to 39 s (bands at 320 k-points) on 16 vCPUs (AMD EPYC), summing to 2.6 min.", "BoltzTraP2, band interpolation and Boltzmann transport (44 atoms, 13 bands, 479 irreducible k-points): 6 s on 4 vCPUs (AMD EPYC).", "Together these used 42 vCPU-minutes."]}}